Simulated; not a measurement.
{"formula": "Ti4CuGa5", "space_group": "P4/m", "property": "relaxed structure and formation energy", "method": {"name": "r²SCAN", "program": "dft", "known_error": "On alloys and other crystals with few anions or none in our tests, it missed measured formation enthalpies by 0.05 eV per atom and volumes by 1.5% on average. Its competing phases and elements may have used any of our builds. Put on one zero, their energies agreed within 0.13 meV per atom in nine of ten, but about one magnetic run in fifty ended in another state."}, "notes": ["A learned potential took the relaxation's first steps, and DFT finished it. No distortion of lower symmetry was looked for, except any that an order of spins or orbitals brings, so the crystal may be unstable against one.", "The hull is built from a list of measured and predicted phases of these elements, in the same method. Most of those were relaxed by a learned potential and then loosely by DFT, which in a few left the potential's cell as it was.", "In our tests the cohesive energies of 22 transition metals missed by 0.4 eV per atom on average, and a compound carries its elements' errors in proportion.", "The states at the Fermi level are averaged over about 0.1 eV.", "A label such as Ga1 counts that element's sites, in the structure's order.", "The formation energy is relative to ω-Ti (lower in r²SCAN than its usual form), fcc Cu and α-Ga.", "Our list of phases has no other structure of this formula, so none was compared."], "structure": {"cell": {"a": 6.222, "c": 3.893}, "sites": [["Ti", "4j", 0.1964, 0.3845, 0], ["Cu", "1a", 0, 0, 0], ["Ga", "1d", 0.5, 0.5, 0.5], ["Ga", "4k", 0.0975, 0.7016, 0.5]], "relaxed_in": "r²SCAN", "before_relaxation": {"source": "a calculated one, made by putting other elements into a structure from the Materials Project or the Crystallography Open Database and relaxing it with the learned potential PET-OMat", "space_group": "P4/m", "cell": {"a": 6.304, "c": 3.882}, "sites": [["Ti", "4j", 0.1969, 0.3851, 0], ["Cu", "1a", 0, 0, 0], ["Ga", "1d", 0.5, 0.5, 0.5], ["Ga", "4k", 0.0974, 0.7028, 0.5]]}}, "values": {"formation_energy_eV_per_atom": -0.452, "energy_above_hull_meV_per_atom": 25, "cohesive_energy_eV_per_atom": 4.13, "band_gap_eV": 0.0, "states_at_fermi_level_per_eV_per_atom": 0.59, "unenhanced_sommerfeld_coefficient_mJ_per_K2_per_mol_of_atoms": 1.39, "density_g_per_cm3": 6.65, "volume_Å3_per_atom": 15.07, "magnetic_order": "none", "dimensions_of_bonding": 3, "is_polar": false, "nearest_neighbours_Å": {"Ti–Cu": 2.69, "Ti–Ga": 2.72, "Ga–Ga": 2.76}, "neighbours": {"Ti": "1 Cu at 2.69 Å, 8 Ga (4 at 2.72, 2 at 2.81 and 2 at 2.84 Å) and 3 Ti (1 at 2.84 and 2 at 2.86 Å) [cuboctahedron]", "Cu": "4 Ti at 2.69 Å and 8 Ga at 2.76 Å [cuboctahedron]", "Ga1": "4 Ga at 2.80 Å and 8 Ti at 2.81 Å [cuboctahedron]", "Ga2": "6 Ti (4 at 2.72 and 2 at 2.84 Å), 2 Cu at 2.76 Å and 4 Ga (2 at 2.76, 1 at 2.79 and 1 at 2.80 Å) [cuboctahedron]"}, "shortest_distances_of_other_pairs_Å": {"Cu–Cu": 3.89}, "lowest_mixture_of_other_formulas": [{"formula": "TiGa", "space_group": "P4/mmm", "share_of_atoms": 0.6, "formation_energy_eV_per_atom": -0.527, "structure_is_from": "the Materials Project"}, {"formula": "TiCuGa2", "space_group": "P4/mmm", "share_of_atoms": 0.4, "formation_energy_eV_per_atom": -0.4, "structure_is_from": "OQMD"}], "energy_above_that_mixture_meV_per_atom": 25}, "notes_on_the_results": {"notes": ["No lower state came from starting with parallel or opposed spins."]}, "run_times": {"relaxation_and_ground_state": ["The learned potential PET-MAD, first guess at the structure, which DFT may not use (10 atoms): 13 s on 4 vCPUs (AMD EPYC).", "r²SCAN single point, 8 runs (10 atoms): from 7 s (192 k-points, light settings) to 34 s (192 k-points, spin-polarised, light settings) on 4 vCPUs (AMD EPYC), summing to 2.2 min.", "r²SCAN single point, 3 runs (20 atoms, 96 k-points, spin-polarised, light settings): 10 to 14 s each on 16 vCPUs (AMD EPYC), summing to 37 s.", "r²SCAN relaxation (10 atoms, 250 k-points, 4 steps): 8 s on 16 vCPUs (AMD EPYC).", "r²SCAN single point with band energies (10 atoms, 300 k-points, bands at 218 k-points): 9 s on 16 vCPUs (AMD EPYC).", "Together these used 24 vCPU-minutes."]}}